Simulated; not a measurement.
{"formula": "CuI", "space_group": "F-43m", "property": "relaxed structure and ground state", "method": {"name": "optB86b-vdW", "program": "VASP 6.6.1", "in_general": "The crystal is relaxed with density functional theory in VASP, a plane-wave PAW code, using optB86b-vdW, a nonlocal van der Waals functional, with spin. DFT starts from a learned potential's guess (PET-MAD or PET-OMat) where that lies near the starting structure, and from the starting structure too where the guess goes far. A few collinear magnetic orders are tried wherever a moment survives, and the relaxation keeps the starting symmetry unless such an order lowers it. All this is at 0 K, for perfectly ordered crystals, without zero-point energy, spin–orbit coupling or a Hubbard U. VASP gives the energies, forces and stresses, and our own optimiser moves the atoms and the cell, with the stress corrected for the finite cutoff.", "caveats": ["Spin–orbit coupling, which is left out, may narrow this gap. In our tests on 207 iodides, pooled over methods from PBE and r²SCAN to hybrids and G₀W₀, it took 0.2 eV off the gap in the median, and up to 0.5."]}, "values": {"volume_Å3_per_atom": 27.31, "density_g_per_cm3": 5.79, "formation_energy_eV_per_atom": -0.114, "band_gap_eV": 1.14, "least_direct_gap_eV": 1.14, "magnetic_order": "none"}, "structure": {"cell": {"a": 6.023}, "sites": [["Cu", "4a", 0, 0, 0], ["I", "4c", 0.25, 0.25, 0.25]], "relaxed_in": "optB86b-vdW", "starting_structure": "a measured one from the Crystallography Open Database", "before_relaxation": {"space_group": "F-43m", "cell": {"a": 6.054}, "sites": [["Cu", "4a", 0, 0, 0], ["I", "4c", 0.25, 0.25, 0.25]]}}, "measured": ["Measured at an unlisted temperature: a = 6.054 Å (Hull and Keen, Physical Review B, 1994; COD 9013920). The relaxed volume is 1.5% smaller."], "notes_on_the_results": {"notes": ["Relaxed CuI: space group F-43m, 2 atoms in the primitive cell, 27.31 Å³ per atom, 5.79 g/cm³", "Neighbours: Cu has 4 I at 2.61 Å [CuI₄ tetrahedron]. I has 4 Cu at 2.61 Å.", "Formation energy: −0.114 eV per atom, from fcc Cu (space group Fm-3m) and solid I₂ (space group Cmce).", "Magnetism: no moments. No lower state came from starting with parallel or opposed spins.", "Band gap (optB86b-vdW): 1.14 eV, direct, at Γ. Spin–orbit coupling, which is left out, may narrow this gap. In our tests on 207 iodides, pooled over methods from PBE and r²SCAN to hybrids and G₀W₀, it took 0.2 eV off the gap in the median, and up to 0.5."]}, "run_times": {"this_calculation": ["VASP, optB86b-vdW single point, 5 runs: from 7 s (2 atoms, 5×5×5 k-mesh, light settings) to 16 s (4 atoms, 64 k-points, spin-polarised, light settings) on 16 vCPUs, summing to 53 s.", "The learned potential PET-OMat, finite-difference Hessian to precondition DFT's relaxation (2 atoms): 10 s on 4 vCPUs (AMD EPYC).", "VASP, optB86b-vdW relaxation (2 atoms, 5×5×5 k-mesh, 3 steps): 20 s on 16 vCPUs (AMD EPYC).", "VASP, optB86b-vdW single point with band energies (2 atoms, 6×6×6 k-mesh, bands at 47 k-points): 18 s on 16 vCPUs (AMD EPYC).", "Together these used 25 vCPU-minutes."]}}